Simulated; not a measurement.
{"formula": "NaTlLaCl5", "space_group": "C2/c", "property": "electric field gradients and quadrupole couplings", "method": {"name": "r²SCAN+rVV10", "program": "dft", "known_error": "In our tests on 74 crystals, 83 quadrupole couplings of various elements lay typically 10% from the measured ones, and within 25% four times in five, though small ones can be far off."}, "notes": ["The gradients are for atoms at rest. Vzz is the tensor's principal value of largest size. A coupling is the size of eQVzz/h, for the isotope's tabulated quadrupole moment Q (Stone, IAEA, INDC(NDS)-0833, 2021). A site's number counts its element's sites in the structure's order.", "Spin–orbit coupling is left out, which can move the gradients at and beside Tl. In our tests it moved some heavy elements' by next to nothing, and Bi's in Bi₂Se₃ by over half.", "We haven't compared a gradient at Tl with measurement, so the known error doesn't cover it.", "The remaining notes are on the crystal's structure and ground state.", "Without spin–orbit coupling, the gap in r²SCAN+rVV10 of a halide of Tl or Pb is typically about 10% too narrow.", "With spin–orbit coupling a gap in r²SCAN+rVV10 is usually too narrow, so it needn't be nearer the real one than the gap without."], "caution": "Some of these results are doubtful; see the notes after them.", "values": {"sites": {"Na": {"Vzz_1e21_V_per_m2": 0.52, "asymmetry": 0.7, "isotope": "23Na", "quadrupole_coupling_size_MHz": 1.32, "highest_NQR_line_MHz": 0.711}, "Tl": {"Vzz_1e21_V_per_m2": -12.2, "asymmetry": 0.49}, "La": {"Vzz_1e21_V_per_m2": 7.88, "asymmetry": 0.91, "isotope": "139La", "quadrupole_coupling_size_MHz": 39.3, "highest_NQR_line_MHz": 7.66}, "Cl1": {"Vzz_1e21_V_per_m2": -3.43, "asymmetry": 0.21, "Vzz_axis": "at 84° to its shortest bond (to La)", "isotope": "35Cl", "quadrupole_coupling_size_MHz": 6.77, "highest_NQR_line_MHz": 3.41}, "Cl2": {"Vzz_1e21_V_per_m2": -2.5, "asymmetry": 0.4, "Vzz_axis": "at 62° to its shortest bond (to Na)", "isotope": "35Cl", "quadrupole_coupling_size_MHz": 4.94, "highest_NQR_line_MHz": 2.53}, "Cl3": {"Vzz_1e21_V_per_m2": -2.31, "asymmetry": 0.46, "Vzz_axis": "at 66° to its shortest bond (to Na)", "isotope": "35Cl", "quadrupole_coupling_size_MHz": 4.57, "highest_NQR_line_MHz": 2.36}}}, "structure": {"cell": {"a": 8.535, "b": 12.588, "c": 9.8, "beta": 105.25}, "sites": [["Na", "4e", 0, 0.3278, 0.25], ["Tl", "4e", 0, 0.6299, 0.25], ["La", "4a", 0, 0, 0], ["Cl", "4e", 0, 0.8896, 0.25], ["Cl", "8f", 0.138, 0.1861, 0.1243], ["Cl", "8f", 0.1821, 0.4325, 0.4736]], "relaxed_in": "r²SCAN+rVV10", "starting_structure": "a calculated one from the Alexandria database"}, "ground_state": {"method": "r²SCAN+rVV10", "program": "dft", "energy_above_hull_meV_per_atom": 125, "magnetic_order": "none"}, "notes_on_the_results": {"notes": ["By Löwdin's projections, Cl1's p orbital along the axis of Vzz holds 1.88 electrons, and the two across it 1.78 each on average; Cl2's p orbital along the axis of Vzz holds 1.89 electrons, and the two across it 1.82 each on average; Cl3's p orbital along the axis of Vzz holds 1.88 electrons, and the two across it 1.83 each on average. These counts move charge from anions to cations, so they compare only between sites with like neighbours, and to about 0.03 electron. In our tests an imbalance of under 0.2 electron followed the gradient poorly.", "Where the asymmetry is near 1, Vzz's sign and axis say little."]}, "run_times": {"this_property": ["r²SCAN+rVV10 single point with electric field gradients (16 atoms, 84 k-points): 7 s on 16 vCPUs (AMD EPYC).", "r²SCAN+rVV10 single point (16 atoms, 84 k-points): 8 s on 16 vCPUs (AMD EPYC).", "Together these used 4.0 vCPU-minutes."]}}